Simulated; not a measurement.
{"formula": "Sr3NI3", "space_group": "C2/m", "property": "relaxed structure and formation energy", "method": {"name": "r²SCAN+rVV10", "program": "our DFT code"}, "notes": ["A learned potential took the relaxation's first steps, and DFT finished it. No distortion of lower symmetry was looked for, except any that an order of spins or orbitals brings, so the crystal may be unstable against one.", "The values with spin–orbit coupling rest on a further run, with no atom moved. All the others leave it out. In our tests on six compounds, our DFT code and VASP differed by 0.01 eV per atom on average in the coupling's effect on the formation energy.", "The hull is built from a list of measured and predicted phases of these elements, in the same method. Most of those were relaxed by a learned potential and then loosely by DFT, which in a few left the potential's cell as it was.", "A label such as Sr1 counts that element's sites, in the structure's order.", "The formation energy is relative to fcc Sr (ferromagnetic in r²SCAN+rVV10, unlike the real metal; the moments lower that metal by about 8 meV per Sr atom), N₂ molecules and solid I₂.", "Our list of phases has no other structure of this formula, so none was compared.", "The gap in r²SCAN+rVV10 is typically 20 to 30% too narrow, by our tests."], "values": {"formation_energy_eV_per_atom": -1.603, "energy_above_hull_meV_per_atom": 2, "cohesive_energy_eV_per_atom": 3.74, "band_gap_eV": 2.14, "gap_is_direct": true, "least_direct_gap_eV": 2.14, "density_g_per_cm3": 4.41, "volume_Å3_per_atom": 35.37, "magnetic_order": "none", "formation_energy_with_spin_orbit_eV_per_atom": -1.591, "band_gap_with_spin_orbit_eV": 2.14, "least_direct_gap_with_spin_orbit_eV": 2.14, "dimensions_of_bonding": 3, "is_polar": false, "nearest_neighbours_Å": {"Sr–N": 2.28, "Sr–I": 3.32}, "neighbours": {"Sr1": "2 N at 2.40 and 2.41 Å (91° apart), 5 I (1 at 3.32, 2 at 3.64 and 2 at 4.01 Å) and 5 Sr (1 at 3.38, 2 at 3.89 and 2 at 3.98 Å)", "Sr2": "1 N at 2.28 Å and 6 I at 3.46 to 3.62 Å [distorted SrNI₆ pentagonal bipyramid]", "N": "4 Sr (2 at 2.28, 1 at 2.40 and 1 at 2.41 Å)", "I1": "6 Sr (2 at 3.49, 2 at 3.62 and 2 at 3.64 Å)", "I2": "6 Sr (4 at 3.50 and 2 at 4.01 Å)", "I3": "5 Sr (1 at 3.32, 2 at 3.46 and 2 at 3.58 Å)"}, "lowest_mixture_of_other_formulas": [{"formula": "Sr2NI", "space_group": "R-3m", "share_of_atoms": 0.571, "formation_energy_eV_per_atom": -1.35, "structure_is_from": "the Materials Project"}, {"formula": "SrI2", "space_group": "Pnma", "share_of_atoms": 0.429, "formation_energy_eV_per_atom": -1.944, "structure_is_from": "the Materials Project"}], "energy_above_that_mixture_meV_per_atom": 2}, "structure": {"cell": {"a": 9.1, "b": 13.734, "c": 8.146, "beta": 103.39}, "sites": [["Sr", "4i", 0.0937, 0, 0.3435], ["Sr", "8j", 0.209, 0.3641, 0.2303], ["N", "4i", 0.1691, 0, 0.6465], ["I", "4g", 0, 0.1753, 0], ["I", "4h", 0, 0.2648, 0.5], ["I", "4i", 0.3801, 0, 0.1547]], "relaxed_in": "r²SCAN+rVV10", "before_relaxation": {"source": "a calculated one from the Open Quantum Materials Database", "space_group": "C2/m", "cell": {"a": 9.157, "b": 14.103, "c": 8.224, "beta": 103.66}, "sites": [["Sr", "4i", 0.093, 0, 0.3419], ["Sr", "8j", 0.209, 0.3662, 0.2333], ["N", "4i", 0.168, 0, 0.6436], ["I", "4g", 0, 0.1786, 0], ["I", "4h", 0, 0.2651, 0.5], ["I", "4i", 0.3787, 0, 0.1519]]}}, "notes_on_the_results": {"notes": ["Through its 2 N and 5 I, Sr1 shares faces with 3 Sr, edges with 7 Sr, and corners with 6 Sr. Through its 1 N and 6 I, Sr2 shares faces with 3 Sr, edges with 8 Sr, and corners with 6 Sr.", "The relaxed crystal is itself among the listed phases, one from OQMD.", "No moments survive from a start with parallel spins.", "The band gap is direct, at Γ."], "on_the_method": {"known_error": "On compounds with a large volume per atom in our tests, it missed measured formation enthalpies by 0.06 eV per atom and volumes by 1.7% on average. Its competing phases and elements may have used any of our builds. Put on one zero, their energies agreed within 0.13 meV per atom in nine of ten, but about one magnetic run in fifty ended in another state."}}, "run_times": {"relaxation_and_ground_state": ["The learned potential PET-MAD, first guess at the structure, which DFT may not use (14 atoms): 12 s on 4 vCPUs (AMD EPYC).", "Our DFT code, r²SCAN+rVV10 single point (14 atoms, 3×3×3 k-mesh, spin-polarised): 9 s on 16 vCPUs (AMD EPYC).", "Our DFT code, r²SCAN+rVV10 single point (14 atoms, 18 k-points): 11 s on 4 vCPUs (Intel Xeon).", "Our DFT code, r²SCAN+rVV10 relaxation, 2 runs (14 atoms): 8 s (3×3×3 k-mesh, 6 steps) and 8 s (96 k-points, 2 steps) on 16 vCPUs (AMD EPYC).", "Our DFT code, r²SCAN+rVV10 single point with band energies, 2 runs (14 atoms, 3×3×3 k-mesh): 13 s (bands at 25 k-points) and 22 s (bands at 75 k-points) on 16 vCPUs (Intel Xeon).", "Our DFT code, r²SCAN+rVV10+SOC single point with band energies (14 atoms, 18 k-points, bands at 10 k-points): 13 s on 16 vCPUs (AMD EPYC).", "Together these used 21 vCPU-minutes."]}}